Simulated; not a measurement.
{"formula": "CaFe4(PO4)4", "space_group": "P-1", "property": "electric field gradients and quadrupole couplings", "method": {"name": "r²SCAN+U (U = 2.5 eV on Fe)", "program": "dft", "known_error": "In our tests on 74 crystals, none a known magnet or with a U, 83 quadrupole couplings lay typically 10% from the measured ones, but small ones can be far off, and in four salts with nearly degenerate d orbitals Fe's Mössbauer splittings were mostly 1.6 to 3 times too large."}, "notes": ["The gradients are for atoms at rest. Vzz is the tensor's principal value of largest size. A coupling is the size of eQVzz/h, for the isotope's tabulated quadrupole moment Q (Stone, IAEA, INDC(NDS)-0833, 2021). A site's number counts its element's sites in the structure's order.", "The gradients are those of the magnetic state, whose order, uneven filling of the orbitals or slight distortion can give a site a gradient or an asymmetry that the structure's symmetry forbids. Where it makes a site's atoms differ, the largest is given. An NQR line leaves out the hyperfine field of that order, which would split it.", "The remaining notes are on the crystal's structure and ground state.", "In our tests on oxides, the gap in r²SCAN with a U missed measured ones by 0.5 eV on average, and was about as often too wide as too narrow.", "r²SCAN+U can choose the wrong magnetic order, or give one to a crystal that really has none."], "caution": "Some of these results are doubtful; see the notes after them.", "values": {"sites": {"Ca": {"Vzz_1e21_V_per_m2": 5.37, "asymmetry": 0.46, "isotope": "43Ca", "quadrupole_coupling_size_MHz": 5.3, "highest_NQR_line_MHz": 1.11}, "Fe1": {"Vzz_1e21_V_per_m2": -3.53, "asymmetry": 0.44}, "Fe2": {"Vzz_1e21_V_per_m2": 16.3, "asymmetry": 0.31}, "P1": {"Vzz_1e21_V_per_m2": 1.25, "asymmetry": 0.91}, "P2": {"Vzz_1e21_V_per_m2": 0.75, "asymmetry": 0.87}, "O1": {"Vzz_1e21_V_per_m2": 8.5, "asymmetry": 0.79, "Vzz_axis": "towards a neighbouring P", "isotope": "17O", "quadrupole_coupling_size_MHz": 5.26, "highest_NQR_line_MHz": 1.44}, "O2": {"Vzz_1e21_V_per_m2": 9.42, "asymmetry": 0.35, "Vzz_axis": "towards a neighbouring P", "isotope": "17O", "quadrupole_coupling_size_MHz": 5.83, "highest_NQR_line_MHz": 1.71}, "O3": {"Vzz_1e21_V_per_m2": 10.8, "asymmetry": 0.05, "Vzz_axis": "towards a neighbouring P", "isotope": "17O", "quadrupole_coupling_size_MHz": 6.69, "highest_NQR_line_MHz": 2.01}, "O4": {"Vzz_1e21_V_per_m2": 7.76, "asymmetry": 0.24, "Vzz_axis": "towards a neighbouring P", "isotope": "17O", "quadrupole_coupling_size_MHz": 4.8, "highest_NQR_line_MHz": 1.43}, "O5": {"Vzz_1e21_V_per_m2": 9.38, "asymmetry": 0.3, "Vzz_axis": "towards a neighbouring P", "isotope": "17O", "quadrupole_coupling_size_MHz": 5.81, "highest_NQR_line_MHz": 1.71}, "O6": {"Vzz_1e21_V_per_m2": 8.83, "asymmetry": 0.39, "Vzz_axis": "towards a neighbouring P", "isotope": "17O", "quadrupole_coupling_size_MHz": 5.46, "highest_NQR_line_MHz": 1.59}, "O7": {"Vzz_1e21_V_per_m2": 10.5, "asymmetry": 0.25, "Vzz_axis": "towards a neighbouring P", "isotope": "17O", "quadrupole_coupling_size_MHz": 6.49, "highest_NQR_line_MHz": 1.92}, "O8": {"Vzz_1e21_V_per_m2": 9.29, "asymmetry": 0.17, "Vzz_axis": "towards a neighbouring P", "isotope": "17O", "quadrupole_coupling_size_MHz": 5.75, "highest_NQR_line_MHz": 1.72}}}, "structure": {"cell": {"a": 5.399, "b": 7.735, "c": 8.495, "alpha": 81.94, "beta": 91.22, "gamma": 105.05}, "sites": [["Ca", "1a", 0, 0, 0], ["Fe", "2i", 0.1362, 0.7216, 0.5292], ["Fe", "2i", 0.4305, 0.6779, 0.0393], ["P", "2i", 0.1351, 0.3519, 0.7995], ["P", "2i", 0.2948, 0.1411, 0.316], ["O", "2i", -0.0624, 0.5718, 0.3694], ["O", "2i", 0.1116, 0.7257, 0.0971], ["O", "2i", 0.1925, -0.0549, 0.3935], ["O", "2i", 0.2658, 0.1977, 0.8021], ["O", "2i", 0.0803, 0.2414, 0.3155], ["O", "2i", 0.3273, 0.4971, 0.8764], ["O", "2i", 0.4767, 0.7563, 0.5958], ["O", "2i", 0.3569, 0.1388, 0.1405]], "relaxed_in": "r²SCAN+U (U = 2.5 eV on Fe)", "starting_structure": "a calculated one from the Alexandria database"}, "ground_state": {"method": "r²SCAN+U", "program": "dft", "energy_above_hull_meV_per_atom": 71, "magnetic_order": "antiferromagnetic"}, "notes_on_the_results": {"notes": ["By Löwdin's projections, O2's p orbital along the axis of Vzz holds 1.58 electrons, and the two across it 1.80 each on average; O3's p orbital along the axis of Vzz holds 1.57 electrons, and the two across it 1.80 each on average; O7's p orbital along the axis of Vzz holds 1.57 electrons, and the two across it 1.80 each on average. These counts move charge from anions to cations, so they compare only between sites with like neighbours, and to about 0.03 electron. In our tests such counts followed large changes of a gradient, but not always those of about 10%.", "Where the asymmetry is near 1, Vzz's sign and axis say little.", "The remaining notes are on the crystal's structure and ground state.", "The crystal's relaxation moved far from the starting structure.", "The electrons with a U may settle in several states, and this is the lowest that a search found in this cell."]}, "run_times": {"this_property": ["r²SCAN+U single point with electric field gradients (50 atoms, 64 k-points, spin-polarised): 3.1 min on 16 vCPUs (AMD EPYC).", "r²SCAN+U single point (50 atoms, 64 k-points, spin-polarised): 4.3 min on 16 vCPUs (AMD EPYC).", "Together these used 2.0 vCPU-hours."]}}